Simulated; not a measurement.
{"formula": "NaErO2", "space_group": "C2/c", "property": "point defect", "of": {"defect": "Cr on Er's site", "site": ["Er", "4e", 0, 0.3067, 0.25]}, "method": {"name": "DD-RSH-CAM supercell at one k-point, with the atoms held where r²SCAN left them after a search in PBEsol, and corrected for its size", "program": "VASP 6.6.1, with our DFT code for the band gap and the permittivities, and pydefect 0.10.1 for the correction", "known_error": "Only four levels of V to Ni in semiconductors were checked, which were 0.5 eV from measured ones on average and up to 1.2."}, "notes": ["Only the nearest neighbours are listed, so longer bonds may be left out.", "In our tests on nine oxides of Zn, Cd or main-group metals, DD-RSH-CAM's gap was always wider than the measured one, by 0.7 eV on average. So this gap may be too wide, and levels may lie nearer one edge or both than is given.", "The remaining notes are on the crystal's structure and ground state.", "Er is calculated as trivalent, with its 4f electrons held in the core, so their moment and levels are left out. Its PAW file is pslibrary's, regenerated with an added f projector that was set by agreement with VASP.", "The gap in r²SCAN is usually too narrow, but the 4f levels that are left out, above all Pr's and Tb's, can really lie inside a wide gap, and make the real one narrower still."], "caution": "Some of these results are doubtful; see the notes after them.", "structure": {"cell": {"a": 6.565, "b": 13.037, "c": 5.847, "beta": 122.92}, "sites": [["Na", "4e", 0, 0.0557, 0.25], ["Na", "4e", 0, 0.8198, 0.25], ["Er", "4e", 0, 0.3067, 0.25], ["Er", "4e", 0, 0.5672, 0.25], ["O", "8f", 0.2056, 0.4365, 0.2082], ["O", "8f", 0.2296, 0.3119, 0.7099]], "relaxed_in": "r²SCAN", "starting_structure": "a measured one from the Crystallography Open Database"}, "values": {"host_band_gap_eV": 7.55, "stable_charges": [2, 1, 0, -1, -2], "transition_levels": [{"charges": "+2/+1", "above_valence_band_eV": 0.68, "below_conduction_band_eV": 6.87}, {"charges": "+1/0", "above_valence_band_eV": 1.75, "below_conduction_band_eV": 5.8}, {"charges": "0/-1", "above_valence_band_eV": 5.13, "below_conduction_band_eV": 2.42}, {"charges": "-1/-2", "above_valence_band_eV": 7.45, "below_conduction_band_eV": 0.1}]}, "ground_state": {"method": "r²SCAN", "program": "our DFT code", "energy_above_hull_meV_per_atom": 0, "magnetic_order_without_4f_moments": "none"}, "notes_on_the_results": {"notes": ["Charges from +3 to −3 were calculated, in a supercell of 64 atoms whose images lie 9.8 Å apart. There, at one mean-value k-point, away from Γ, VASP relaxed 48 defect structures with PBEsol, and then, with r²SCAN, the best at each charge that the defect held. A relaxation stops, often at its first step in the second functional, once it is predicted to gain under 4 meV more in the first or 8 meV in the second, and that gain is counted. One that runs out of steps may have up to 50 meV left. The size correction (after Kumagai and Oba) uses a static permittivity of 10.8 to 19.1 by axis. Of two sites it is on the one that is lowest at a charge of +3, by 0.30 eV in PBEsol. Its other charges were started only there, and on another site its levels may differ.", "VASP then ran DD-RSH-CAM on seven of the defect's structures and on the perfect cell, with the atoms held. Those are the states that were stable in r²SCAN or might become so, with any other spin that lay lowest in PBEsol but that neither of the two could hold, and the hybrid hasn't tested any other charge. The valence-band top is the perfect cell's highest level, moved by r²SCAN's step from its k-point to the true top, and the gap of 7.6 eV is DD-RSH-CAM's by our DFT code. The 4f electrons of Er are held in the core, so any band edge, level or trapping that they would bring is left out. DD-RSH-CAM's share of exact exchange falls from 100% at short range to 29% at long range, which is the inverse of the crystal's electronic permittivity, and is half way between at 0.4 Å.", "As the Fermi level rises through the gap, the defect's charge goes from +2 to +1, then 0, then −1, then −2. (+2/+1) lies 0.68 eV above the valence-band top and 6.87 eV below the conduction-band bottom. (+1/0) lies 1.75 eV above the valence-band top and 5.80 eV below the conduction-band bottom. (0/−1) lies 5.13 eV above the valence-band top and 2.42 eV below the conduction-band bottom. (−1/−2) lies 7.45 eV above the valence-band top and 0.10 eV below the conduction-band bottom.", "Counting from the valence-band top, the study from r²SCAN's energies, in HSE06's gap of 5.9 eV, has (+3/+2) at 0.55 eV; (+2/+1) at 1.12 eV; (+1/0) at 1.81 eV; (0/−1) at 4.53 eV; (−1/−2) at 5.72 eV. That puts (+3/+2) 5.32 eV, (+2/+1) 4.75 eV, (+1/0) 4.06 eV, (0/−1) 1.34 eV and (−1/−2) 0.15 eV below HSE06's conduction-band bottom.", "At a charge of +2, with one unpaired electron and 73% of the atoms' spin on one Cr, it has 6 O at 1.77 to 2.11 Å, where Er had 6 O at 2.26 Å. At a charge of +1, with two unpaired electrons and 90% of the atoms' spin on one Cr, it has 6 O at 1.89 to 2.26 Å, where Er had 6 O at 2.26 Å. At a charge of 0, with three unpaired electrons and 98% of the atoms' spin on one Cr, it has 6 O at 2.05 to 2.25 Å, where Er had 6 O at 2.26 Å. At a charge of −1, with four unpaired electrons and 97% of the atoms' spin on one Cr, it has 6 O at 2.08 to 2.53 Å, where Er had 6 O at 2.26 Å. At a charge of −2, with five unpaired electrons and 96% of the atoms' spin on one Cr, it has 6 O at 2.32 to 2.55 Å, where Er had 6 O at 2.26 Å.", "In DD-RSH-CAM some of the charge is in a band at a charge of −3, so that state is left out.", "At a charge of +3, DD-RSH-CAM leaves a force of 1.8 eV/Å, net of any in the perfect cell, on an atom of a localised state that misses being stable by 0.42 eV, so that state might gain up to some tenths of an eV by relaxing.", "At a charge of +1 and −1 at least one starting structure didn't settle, or rearranged the whole cell, and is left out. Where Cr has a partly filled d or f shell, its levels are less sure, since its structures and spins come from semilocal functionals, and a hybrid too can misplace such a shell. That near the conduction-band bottom, and at so high a charge, (−1/−2) may not lie in the gap at all, given the error of the correction for the cell's size."]}, "run_times": {"this_property": ["Our DFT code, r²SCAN DFPT permittivity and Born charges with their ground state (16 atoms, 48 k-points, 576-point k-mesh for the field's response in a reduced basis): 3.2 min on 16 vCPUs (AMD EPYC).", "Our DFT code, RPA@r²SCAN dielectric matrix at one q-point with its ground state (16 atoms, 3 k-points, 876 empty bands, 150 eV screening cutoff): 20 s on 16 vCPUs (Intel Xeon).", "Our DFT code, DD-RSH-CAM single point (16 atoms, 36 k-points): 45 s on 16 vCPUs (AMD EPYC).", "Our DFT code, DD-RSH-CAM's screened stand-in single point with band energies (16 atoms, 36 k-points, bands at 2 k-points): 75 s on 16 vCPUs (AMD EPYC).", "Our DFT code, r²SCAN single point (16 atoms, 48 k-points): 14 s on 4 vCPUs (AMD EPYC).", "Our DFT code, HSE06 single point with band energies (16 atoms, 36 k-points, bands at 2 k-points): 74 s on 16 vCPUs (AMD EPYC).", "Our DFT code, r²SCAN single point with band energies (16 atoms, 90 k-points, bands at 4 k-points): 19 s on 4 vCPUs (AMD EPYC).", "Our DFT code, r²SCAN DFPT Γ-point phonons, permittivity and Born charges with their ground state (16 atoms, 48 k-points, 576-point k-mesh for the field's response in a reduced basis): 6.7 min on 16 vCPUs (AMD EPYC).", "pydefect, finite-size charge corrections, 46 runs: 2 to 3 s each on 4 vCPUs, summing to 1.7 min.", "Its runs, timed or not, include those on the perfect crystal, and the semilocal search for the defect's structures."]}}